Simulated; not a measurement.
{"formula": "EuCd2Sb2", "space_group": "P-3m1", "property": "electric field gradients and quadrupole couplings", "method": {"name": "r²SCAN+rVV10", "program": "dft", "known_error": "In our tests on 74 crystals, none a known magnet or with a U, 83 quadrupole couplings lay typically 10% from the measured ones, but small ones can be far off, and in four salts with nearly degenerate d orbitals Fe's Mössbauer splittings were mostly 1.6 to 3 times too large."}, "notes": ["The gradients are for atoms at rest. Vzz is the tensor's principal value of largest size. A coupling is the size of eQVzz/h, for the isotope's tabulated quadrupole moment Q (Stone, IAEA, INDC(NDS)-0833, 2021).", "Spin–orbit coupling is left out, which can move the gradients at and beside Eu and Sb. In our tests it moved some heavy elements' by next to nothing, and Bi's in Bi₂Se₃ by over half.", "We haven't compared a gradient at Eu with measurement, so the known error doesn't cover it.", "The gradients are those of the magnetic state, whose order, uneven filling of the orbitals or slight distortion can give a site a gradient or an asymmetry that the structure's symmetry forbids. Where it makes a site's atoms differ, the largest is given. An NQR line leaves out the hyperfine field of that order, which would split it.", "The remaining notes are on the crystal's structure and ground state.", "r²SCAN can make the volume of a compound of divalent Eu 5% too small."], "caution": "Some of these results are doubtful; see the notes after them.", "structure": {"cell": {"a": 4.712, "c": 7.613}, "sites": [["Eu", "1a", 0, 0, 0], ["Cd", "2d", "1/3", "2/3", 0.3659], ["Sb", "2d", "1/3", "2/3", 0.756]], "relaxed_in": "r²SCAN+rVV10", "starting_structure": "a calculated one from the Materials Project"}, "values": {"sites": {"Eu": {"Vzz_1e21_V_per_m2": 1.68, "asymmetry": 0.0, "isotope": "151Eu", "quadrupole_coupling_size_MHz": 36.7, "highest_NQR_line_MHz": 11.0}, "Cd": {"Vzz_1e21_V_per_m2": 0.87, "asymmetry": 0.0}, "Sb": {"Vzz_1e21_V_per_m2": -1.96, "asymmetry": 0.0, "Vzz_axis": "along c (towards a neighbouring Cd)", "isotope": "121Sb", "quadrupole_coupling_size_MHz": 25.7, "highest_NQR_line_MHz": 7.72}}}, "ground_state": {"method": "r²SCAN+rVV10", "program": "dft", "energy_above_hull_meV_per_atom": 0, "magnetic_order": "ferromagnetic", "kind_of_order_is_decided_in_this_method": false}, "notes_on_the_results": {"notes": ["By Löwdin's projections, Sb's p orbital along the axis of Vzz holds 1.47 electrons, and the two across it 1.44 each on average. These counts move charge from anions to cations, so they compare only between sites with like neighbours, and to about 0.03 electron. In our tests an imbalance of under 0.2 electron followed the gradient poorly.", "At Eu and Cd, a coarser mesh of k-points may change the gradient by up to a quarter, or by 0.04 × 10²¹ V/m² where it is small.", "The remaining notes are on the crystal's structure and ground state.", "The magnetic order is undecided, since the lowest states are too close to rank with confidence.", "r²SCAN puts europium's filled 4f states too high, which often closes a gap, and then makes its magnetic order unreliable. In that functional the crystal's electrons nearly fill whole bands, so the real one may well be a semiconductor.", "Spin–orbit coupling takes the ground state's density of states at the Fermi level from 0.07 to 0.10 per eV per atom.", "r²SCAN+rVV10 can choose the wrong magnetic order in a metal."]}, "run_times": {"this_property": ["r²SCAN+rVV10 single point with electric field gradients, 2 runs (5 atoms, spin-polarised): 37 s (1,728 k-points) and 61 s (3,179 k-points) on 16 vCPUs (AMD EPYC).", "r²SCAN+rVV10 single point (5 atoms, 864 k-points, spin-polarised): 20 s on 16 vCPUs (AMD EPYC).", "Together these used 31 vCPU-minutes."]}}